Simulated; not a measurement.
{"formula": "CrTiWO6", "space_group": "P4_2nm", "property": "surface energy and band edges", "of": {"face": "(1 0 0)", "termination": "3 O, with CrTiW at 0.91 Å beneath it as cut"}, "method": {"name": "r²SCAN+U (U = 1 eV on Cr, 1.4 eV on Ti and 3 eV on W) on a slab", "program": "dft", "known_error": "Magnets with a gap are untested, and on ten faces of other crystals ionisation energies were on average 0.8 eV too low in r²SCAN and 0.4 eV off in HSE06, and up to 1.7 and 1.1 too low. No slab in those tests had a U."}, "notes": ["The slab was started in the crystal's magnetic order, and no other was tried at the face.", "The band edges are the crystal's own, and leave out the face's states in the gap.", "The moments are sizes, for each element's outermost atoms, however deep those lie. Each is within a sphere whose radius is about 0.4 of its atom's shortest bond, so a change in that bond at the face changes the value by that alone.", "The cut breaks 4.8 Cr–O (1.97 Å), 4.8 Ti–O (1.97 Å) and 4.8 W–O (1.93 Å) bonds per nm², for the two new faces together.", "The slab is bare and stoichiometric. A learned potential (PET-OMat) chose its cut and starting positions, from which r²SCAN+U relaxed it, with its middle held. A reconstruction may have been missed.", "The values leave out spin–orbit coupling.", "The remaining notes are on the crystal's structure and ground state.", "The gap in r²SCAN+U may be too narrow, but a U on Mo or W can also open a gap in a crystal that is really a metal.", "The magnetic orders were compared without spin–orbit coupling, which is strong on W, and can change which is lowest.", "r²SCAN+U can choose the wrong magnetic order, or give one to a crystal that really has none."], "caution": "Some of these results are doubtful; see the notes after them.", "values": {"surface_energy_J_per_m2": 1.38, "ionisation_energy_eV": 6.4, "electron_affinity_eV": 5.2, "gap_at_face_eV": 0.66, "filled_surface_states_above_valence_top_eV": 0.53, "tensile_surface_stress_averaged_over_directions_N_per_m": 1.3, "outer_atoms_move_out_from_slab_middle_A": {"O": {"least": 0.01, "greatest": 0.13}}, "moment_within_spheres_of_topmost_atoms_μB": {"Cr": 2.4, "W": 0.35}, "their_moment_within_spheres_in_the_crystal_μB": {"Cr": 2.45, "W": 0.47}}, "structure": {"cell": {"a": 4.573, "c": 9.117}, "sites": [["Cr", "2a", 0, 0, 0], ["Ti", "2a", 0, 0, 0.3384], ["W", "2a", 0, 0, 0.6665], ["O", "4c", 0.196, 0.196, 0.4956], ["O", "4c", 0.1961, 0.1961, 0.833], ["O", "4c", 0.2016, 0.2016, 0.167]], "relaxed_in": "r²SCAN+U (U = 1 eV on Cr, 1.4 eV on Ti and 3 eV on W)", "starting_structure": "a calculated one from the Alexandria database", "slab": {"atoms": 90, "thickness_A": 22.9, "surface_cell": {"a": 4.57, "b": 9.12, "gamma": 90.0}}}, "ground_state": {"method": "r²SCAN+U", "program": "dft", "energy_above_hull_meV_per_atom": 6, "magnetic_order": "ferromagnetic"}, "notes_on_the_results": {"notes": ["Those differ slightly, which adds to the error of any difference between the runs, and can by itself fail a check.", "A calculation of the band edges in HSE06 failed, since the slab's spins changed in one of its runs.", "In the slab's middle, the orbitals that have a U started from the crystal's own filling. Near its faces they went on from a thinner slab's, which had started from that too. The free atoms were slightly shaken. Some or all of the outer W ions ended in another filling than the crystal's. The outer ions' other fillings weren't searched, and one may lie lower."]}, "run_times": {"this_property": ["The learned potential PET-OMat, first guess at the structure, which DFT may not use (18 atoms): 8 s on 4 vCPUs (Intel Xeon).", "The learned potential PET-OMat, screening and relaxations of candidate slabs, 4 runs: from 54 s (at most 96 atoms, 1 face) to 4.7 min (at most 96 atoms, 10 faces) on 16 vCPUs, summing to 9.8 min.", "r²SCAN+U relaxation in a fixed cell, 15 runs (spin-polarised): from 40 s (18 atoms, 90 k-points, 5 steps) to 35 min (90 atoms, 32 k-points, cell with vacuum, 11 steps) on 16 vCPUs, summing to 1.8 h.", "r²SCAN+U single point, 5 runs (18 atoms, spin-polarised): from 32 s (96 k-points) to 2.2 min (220 k-points) on 4 vCPUs (Intel Xeon), summing to 5.7 min.", "r²SCAN+U single point, 13 runs (spin-polarised): from 30 s (72 atoms, 6 k-points, cell with vacuum) to 24 min (90 atoms, 72 k-points, cell with vacuum) on 16 vCPUs, summing to 70 min.", "r²SCAN+U single point with band energies, 3 runs (spin-polarised, cell with vacuum): from 14 min (108 atoms, 20 k-points, bands at 17 k-points) to 19 min (90 atoms, 28 k-points, bands at 22 k-points) on 16 vCPUs (Intel Xeon), summing to 50 min.", "r²SCAN+U single point with band energies (18 atoms, 75 k-points, bands at 1 k-point, spin-polarised): 25 s on 4 vCPUs (Intel Xeon).", "HSE06 single point with band energies, 2 runs (18 atoms, 75 k-points, bands at 3 k-points, spin-polarised): 71 to 95 s each on 16 vCPUs (Intel Xeon).", "PBEsol+U single point, 2 runs (18 atoms, 18 k-points, spin-polarised): 11 s each on 4 vCPUs (AMD EPYC).", "PBEsol+U search for the lowest filling of the orbitals (18 atoms, 18 k-points, spin-polarised, light settings): 44 s on 4 vCPUs (AMD EPYC).", "HSE06 single point, unfinished, 2 runs (spin-polarised, cell with vacuum): 10 h (72 atoms, 6 k-points) and 10 h (54 atoms, 10 k-points) on 16 vCPUs (Intel Xeon).", "HSE06 single point (72 atoms, 6 k-points, spin-polarised, cell with vacuum): 1.7 h on 32 vCPUs (Intel Xeon).", "HSE06 single point (54 atoms, 8 k-points, spin-polarised, cell with vacuum): 60 min on 16 vCPUs (Intel Xeon).", "r²SCAN+U single point (90 atoms, 10 k-points, spin-polarised, cell with vacuum): 17 min on 16 vCPUs (Intel Xeon).", "r²SCAN+U single point (90 atoms, 72 k-points, spin-polarised, cell with vacuum): 2.3 h on 32 vCPUs (Intel Xeon).", "Together these used 533 vCPU-hours.", "These runs were for 4 cuts of its faces together."]}}